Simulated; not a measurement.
{"formula": "Pb2(HF2)(PF6)F2", "space_group": "P-1", "property": "Bader charges", "method": {"name": "r²SCAN+rVV10, with Bader's analysis of the density", "program": "our DFT code", "known_error": "In our tests on over 100 crystals, our DFT code's and VASP's mean charges of an element differed by 0.01 e in the median, and by about 0.3 e at most, in perchlorates, where our DFT code's match a calculation with all the electrons."}, "notes": ["Sites are numbered by element in the order of the structure's list, and are given only where an element's atoms differ by 0.05 e or more.", "A Bader charge is not an oxidation state: in a salt it's usually smaller, and in an alloy it also counts how the atoms share the space.", "Our own script averages the atoms' charges, and gives any maximum of the density on a bond between two like atoms of a non-metal or metalloid to those atoms.", "The values leave out spin–orbit coupling.", "The remaining notes are on the crystal's structure and ground state.", "Without spin–orbit coupling, the gap in r²SCAN+rVV10 of a halide of Tl or Pb is typically about 10% too narrow.", "With spin–orbit coupling a gap in r²SCAN+rVV10 is usually too narrow, so it needn't be nearer the real one than the gap without."], "structure": {"cell": {"a": 4.527, "b": 4.704, "c": 8.717, "alpha": 86.41, "beta": 76.56, "gamma": 81.91}, "sites": [["Pb", "2i", 0.3289, 0.5304, 0.3093], ["P", "1a", 0, 0, 0], ["H", "1f", 0.5, 0, 0.5], ["F", "2i", 0.073, 0.1007, 0.1599], ["F", "2i", 0.1565, 0.2634, 0.9011], ["F", "2i", 0.2126, 0.5209, 0.5842], ["F", "2i", 0.3253, 0.797, 0.963], ["F", "2i", 0.392, 0.0253, 0.3936]], "relaxed_in": "r²SCAN+rVV10", "starting_structure": "a calculated one from the Materials Project"}, "values": {"mean_charges_e": {"Pb": 1.66, "P": 4.0, "H": 0.74, "F": -0.8}, "charges_of_unlike_sites_e": {"F1": -0.83, "F2": -0.83, "F3": -0.77, "F4": -0.83, "F5": -0.77}, "mean_basin_volumes_Å3": {"Pb": 20.9, "P": 2.1, "H": 0.8, "F": 13.4}}, "ground_state": {"method": "r²SCAN+rVV10", "program": "our DFT code", "energy_above_hull_meV_per_atom": 0, "magnetic_order": "none"}, "run_times": {"this_property": ["Our DFT code, r²SCAN+rVV10 single point with Bader charges (14 atoms, 240 k-points): 13 s on 16 vCPUs (AMD EPYC)."]}}